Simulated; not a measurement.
{"formula": "BaRuN3", "space_group": "Cmcm", "property": "band gap", "method": {"name": "HSE06, without phonons or spin–orbit coupling", "program": "dft", "known_error": "In our tests HSE06 closed several narrow gaps, of up to 0.3 eV, and an optical one of 0.75 eV. A zero can also be false where the real crystal has a lower symmetry."}, "notes": ["The calculation keeps the crystal's symmetry, so it could miss a gap that needs orbitals or charges to order, or atoms to pair."], "structure": {"cell": {"a": 4.157, "b": 13.226, "c": 5.821}, "sites": [["Ba", "4c", 0, 0.3702, 0.25], ["Ru", "4c", 0, 0.0871, 0.25], ["N", "4a", 0, 0, 0], ["N", "8g", 0.1493, 0.6881, 0.25]], "relaxed_in": "r²SCAN", "starting_structure": "a calculated one from the Alexandria database"}, "values": {"band_gap_eV": 0.0}, "ground_state": {"method": "r²SCAN", "program": "dft", "energy_above_hull_meV_per_atom": 61, "band_gap_eV": 0.0, "magnetic_order": "none"}, "run_times": {"this_property": ["HSE06 single point with band energies (10 atoms, 135 k-points, bands at 11 k-points): 27 s on 16 vCPUs (AMD EPYC).", "HSE06 single point (10 atoms, 135 k-points): 21 s on 16 vCPUs (Intel Xeon).", "Together these used 13 vCPU-minutes."]}}